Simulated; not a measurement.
{"formula": "Mg2Pd21P6", "space_group": "Fm-3m", "property": "Bader charges", "method": {"name": "r²SCAN, with Bader's analysis of the density", "program": "our DFT code", "known_error": "In our tests on over 100 crystals, our DFT code's and VASP's mean charges of an element differed by 0.01 e in the median, and by about 0.3 e at most, in perchlorates, where our DFT code's match a calculation with all the electrons."}, "notes": ["Sites are numbered by element in the order of the structure's list, and are given only where an element's atoms differ by 0.05 e or more.", "A Bader charge is not an oxidation state: in a salt it's usually smaller, and in an alloy it also counts how the atoms share the space.", "Our own script averages the atoms' charges, and gives any maximum of the density on a bond between two like atoms of a non-metal or metalloid to those atoms.", "Electrons between the atoms, as in an electride, count as an atom's unless the density has a maximum there."], "structure": {"cell": {"a": 12.004}, "sites": [["Mg", "8c", 0.25, 0.25, 0.25], ["Pd", "4a", 0, 0, 0], ["Pd", "32f", 0.3829, 0.3829, 0.3829], ["Pd", "48h", 0, 0.1721, 0.1721], ["P", "24e", 0.2628, 0, 0]], "relaxed_in": "r²SCAN", "starting_structure": "a calculated one from the Alexandria database"}, "values": {"mean_charges_e": {"Mg": 1.62, "Pd": -0.17, "P": 0.04}, "charges_of_unlike_sites_e": {"Pd1": 0.04, "Pd2": -0.19, "Pd3": -0.17}, "mean_basin_volumes_Å3": {"Mg": 6.5, "Pd": 16.6, "P": 11.7}}, "ground_state": {"method": "r²SCAN", "program": "our DFT code", "energy_above_hull_meV_per_atom": 2, "magnetic_order": "none"}, "run_times": {"this_property": ["Our DFT code, r²SCAN single point with Bader charges (29 atoms, 6×6×6 k-mesh): 33 s on 16 vCPUs (Intel Xeon)."]}}